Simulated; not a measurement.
{"title": "A matched pair for the selective deposition of Ru: RuO₄, with IMe as the inhibitor, on Ru(0001) and on SiO₂", "precursor": "RuO₄ [ruthenium tetroxide]", "inhibitor": "IMe [1,3-dimethylimidazol-2-ylidene]", "co-reactant": "H₂ [hydrogen]", "series": ["Selective deposition: RuO₄ [ruthenium tetroxide], after each inhibitor, on two surfaces. The first is bare Ru(0001), and the second is amorphous SiO₂ with 4.1 OH per nm²"], "method": "Plane-wave PAW DFT, on periodic slabs. Learned potentials quenched any glass and proposed the poses and paths, and r²SCAN+rVV10 refined the lowest, so it gives the structures, bond lengths and charges. The other functionals' energies are single points on those structures, with hybrids only where the slab has a gap. A lower pose or path may exist, and only a few sorts of first reaction were searched. On a layer those were up to three sorts at what is left of the surface, and one attack on the inhibitor.", "known_errors": "Such calculations failed our test of whether they predict a measured selectivity. A kinetic rule, which we fixed beforehand, turned their energies into a call of growth on one surface, on the other, or with no selectivity. It was right for 22 of 50 published cases (44%), where always saying “no selectivity” is right for 25. Of the 25 selective cases it got 6 and had 3 backwards, and it called 9 of the other 25 selective. Where all the functionals agreed it was right for 19 of 38. On 24 further cases it got 11, as does that same guess. This tests the slabs, the energies and that rule together, and says nothing of any one energy's accuracy. The simpler comparisons of rates that are given here weren't tested themselves, and neither they nor the methods' agreement should be read as a forecast of whether or where a film grows. Each surface is one small, ideal patch, which is taken to stay as it is. A rate is that of the most reactive site that was found, however scarce, so a face with few such sites can seem as reactive as one with many. Steps, grain boundaries, dirt, later reactions, the precursor's decomposition in the gas and the growth of nuclei are left out, so a ratio of first steps' rates isn't a film's selectivity. This method's transition states missed our check against measurements: r²SCAN+rVV10 put 18 of 19, mostly of small molecules on silicon and metals, lower against the gas than experiments do, and was off by 0.38 eV on average (76% of their mean size, or 3.7 decades in a rate at 250 °C), and rev-vdW-DF2 by 0.30 eV (59%). A second check judged r²SCAN+rVV10's mean errors by pass marks that we fixed beforehand. Its measurements are mostly of small molecules, and its desorptions mostly of weakly bound ones, near 200 K. The 55 free-energy barriers to desorption from metals were 22% off, mostly too high, which passes, but is no better than guessing one value for all (rev-vdW-DF2 was 30% off, mostly too low, and misses). Without Au and Ag r²SCAN+rVV10's error is 32%, which would miss. The 31 on bare oxides and graphite were 18% off, which passes (rev-vdW-DF2 was 29% off, and misses). The 20 prefactors of desorption were 1.5 decades off, mostly too high, which only just passes, but is no better than guessing one value for all. The 16 free-energy barriers to a first reaction on metals were 26% off, mostly too low, which misses (rev-vdW-DF2 was 26% off, mostly too low, and misses). The 14 free-energy barriers to a layer's decomposition on metals were 51% off, mostly too high, which misses, and is no better than guessing one value for all (rev-vdW-DF2 was 50% off, and misses). The worst was four times too high, in a perfect layer that left its fragments no free site, and 3 more layers gave no value. The 10 chances that a precursor reacts at a collision were 4.2 decades off, too high in 8, which misses, and is no better than guessing one value for all (rev-vdW-DF2 was 4.0 decades off, too high in 8, and misses). About half of those references are our estimates from the dose that saturates a face, whereas the calculation is for its best site. The 12 chances that H₂ or CH₄ reacts at a collision with a metal were 1.6 decades off, too high in 12, which passes (rev-vdW-DF2 was 1.0 decades off, too high in 10, and passes). The 43 full layers' densities were 27% off, which misses. On metals the outcome was right for 42 of 43 molecules that react on heating, and 18 of 27 that leave whole, which misses. Another 5 of its slowest cases hadn't ended. No rate was checked for a precursor of Mo, Ru or Hf, on a native oxide, or for any precursor on a layer. The SiO₂ slab isn't in its lowest form. The values here count from the slab as it was prepared, unless they say otherwise.", "definitions": "Energies are electronic ones, in eV, with no zero-point term. A binding energy, a top and a reaction energy count from the surface and the molecule apart, and are negative where they lie lower. A reaction's top is its highest saddle, or what stands in for one, and its products may lie higher still. Its barrier is that top above the whole molecule's bound state, as it's given. No barrier was searched between that state and the gas or a path's start, so the desorption barrier is taken as the binding's size. A reaction's values are those of the site where its path was followed, and its product may lie lower at another. A table of the fastest reaction's rates takes each method's own fastest at each temperature. But on a layer each reaction's way in from the gas was followed too, and gives the top where it's the harder step. A layer's loss counts from the intact layer, with any co-reactant apart. It's that of one of the better-held molecules, so a weaker one may go sooner, and the last ones later. A method that has no value for it is given r²SCAN+rVV10's in the fates. Those and the uptakes are a freshly dosed layer's, before any co-reactant. A star marks what is bound to the surface, and ·H a molecule or ligand that has taken up a hydrogen.", "rates": {"about": "Rates are by transition-state theory, from each named method's energies on r²SCAN+rVV10's structures, with a value for each temperature. The spread is the range of the methods' logarithms. rev-vdW-DF2 and optB88-vdW are close kin, so their agreement shows little. Gases are ideal, with their translation, rigid rotation, symmetry number and spin. Calculated vibrations are r²SCAN+rVV10's harmonic ones, of the whole molecule and of the surface's light atoms that it engages. A small imaginary one counts as real, and any under 50 cm⁻¹ is raised to that. Vibrations from the clean face are r²SCAN+rVV10's harmonic ones for the same sort of state without the inhibitor, so they leave out any entropy that crowding takes. Estimated vibrations come from a rule of ours, which turns a gas's rigid motions into soft vibrations and is fitted to calculated ones, so their prefactors are only typical ones. On 919 calculated states, most of them outside that fit, it misses the free energy's thermal part by 12% on average (about 13-fold in a rate at 280 °C), and by far more with bulky ligands, so it's shifted to match a like calculated state where there is one. Every site is taken to cover 0.2 nm², to match the calculated one, to ignore its neighbours and to trap each molecule that strikes it while it's empty. Desorption follows from that by detailed balance. “At once” marks a constant over kT/h, about 10¹³ s⁻¹, where this theory fails and no spread is given. A reaction's rate is how fast an unreacted site is converted for good, if that were its only reaction. A product can fall back until its by-product leaves, or until a further step uses it up, which is assumed to take a second. Only the time that a site spends unreacted is counted, so a rate can exceed that step's. A reaction with no barrier, whose product lies below the bound molecule, is taken straight from the gas, with no wait as that molecule, so its rate is an upper limit. A layer's group that leaves as a molecule counts as lost only once it's in the gas. An H atom that splits off an arriving molecule on a metal is assumed not to return. The rate includes the wait for a molecule, so it can't exceed the collisions, and methods that all reach that limit may still differ on the barrier. Tunnelling, other conformers and a weakly bound molecule's free gliding are left out, so the spread isn't the whole error. These are single steps on an ideal face, and not rates of growth.", "celsius": [150, 250, 350], "pressures_Pa": {"precursor": 10, "inhibitor": 100, "co-reactant": 100}}, "surfaces": {"Ru(0001)": {"is": "bare Ru(0001)", "work_function_eV": {"r²SCAN+rVV10": 5.15}}, "SiO₂": {"is": "amorphous SiO₂ with 4.1 OH per nm²", "note": "This is one patch of 1.5 nm² of one glass, whose sites differ from each other and from other patches'. It has strained small rings, and hollows about 5 Å deep.", "slab's_band_edges_from_the_vacuum_eV": {"r²SCAN+rVV10": {"highest_filled": -8.15, "lowest_empty": -1.93}, "HSE06-D3(BJ)": {"highest_filled": -9.09, "lowest_empty": -1.75}}}}, "precursor_on_the_clean_surfaces": {"Ru(0001)": {"cell": "1.01 nm², 64 atoms before the gas, 3×3 k-points and 540 eV", "doubts": ["Some of these results are doubtful; see the notes after them."], "whole_molecule": {"held_by": "9 bonds between its O and the face's Ru and 1 bond between its Ru and the face's Ru", "shortest_distances_Å": {"its O to the face's Ru": 2.13, "its Ru to the face's Ru": 2.78}, "its_most_stretched_bond": "Ru–O, by 17%", "bader_charge_of_the_bound_molecule_e": -1.9, "binding_energy_eV": {"r²SCAN+rVV10": -4.76, "rev-vdW-DF2": -4.09, "optB88-vdW": -4.15, "spread": "0.67 eV (14%)"}, "vibrations": "calculated", "desorption": {"log10_prefactor_per_second_at_250_C": 16.8, "log10_rate_constant_per_second": {"r²SCAN+rVV10": [-39.2, -28.5, -21.2], "rev-vdW-DF2": [-31.1, -21.9, -15.7], "optB88-vdW": [-31.9, -22.5, -16.2], "spread": [8.1, 6.6, 5.5]}}}, "fastest_reaction_by_r²SCAN+rVV10_at_250_C": {"equation": "RuO₄ → RuO₃* + O*", "doubts": ["Some of these results are doubtful; see the notes after them."], "sort": "scission of its Ru–O bond", "lengths_at_its_top_Å": {"Ru–O, parting": 2.31}, "bader_charge_of_the_gas's_atoms_at_its_end_e": -2.4, "reaction_energy_eV": {"r²SCAN+rVV10": -5.64, "rev-vdW-DF2": -4.83, "optB88-vdW": -4.86, "spread": "0.81 eV (14%)"}, "vibrations": "calculated", "notes_on_the_results": {"doubts": ["One of its bonds parts where no saddle was located, so its saddle is that of another stage.", "Its reaction energy is that of a lower form of the product, to which no way was calculated."]}}, "notes_on_the_results": {"doubts": ["The search for poses also met a reacted state (RuO₄ → RuO₂* + O* + O*) at about -6.7 eV in r²SCAN+rVV10, below the bound molecule and every product on the surface that is given. No path to it is given, so the molecule may be held more firmly than these values and rates suggest.", "One of its paths starts from a minimum at about -5.3 eV in r²SCAN+rVV10, which lies below the bound molecule but wasn't counted as whole. A molecule that settles there is held more firmly, and may face higher barriers, than is given."]}}, "SiO₂": {"cell": "1.45 nm², 101 atoms before the gas, 1×1 k-points and 540 eV", "whole_molecule": {"held_by": "no bond or hydrogen bond, going by distances", "shortest_distances_Å": {"its Ru to the face's O": 3.24}, "bader_charge_of_the_bound_molecule_e": -0.02, "binding_energy_eV": {"r²SCAN+rVV10": -0.64, "rev-vdW-DF2": -0.49, "optB88-vdW": -0.7, "HSE06-D3(BJ)": -0.7, "ωB97M-V": -0.62, "spread": "0.21 eV (33%)"}, "vibrations": "calculated", "desorption": {"log10_prefactor_per_second_at_250_C": 15.2, "log10_rate_constant_per_second": {"r²SCAN+rVV10": [8.9, 10.1, 10.9], "rev-vdW-DF2": [10.6, 11.5, 12.1], "optB88-vdW": [8.2, 9.5, 10.4], "HSE06-D3(BJ)": [8.2, 9.6, 10.5], "ωB97M-V": [9.1, 10.3, 11.1], "spread": [2.4, 2.0, 1.7]}}}, "fastest_reaction_by_r²SCAN+rVV10_at_250_C": {"equation": "O–H* + RuO₄ → O–RuO₃(OH)*", "doubts": ["Some of these results are doubtful; see the notes after them."], "sort": "addition of the face's O–H to its oxo ligand", "lengths_at_its_top_Å": {"O–H, parting": 1.39, "H–O, forming": 1.07, "Ru–O, forming": 2.22}, "bader_charge_of_the_gas's_atoms_at_its_end_e": -0.1, "reaction_energy_eV": {"r²SCAN+rVV10": 0.51, "rev-vdW-DF2": 0.62, "optB88-vdW": 0.41, "HSE06-D3(BJ)": 0.64, "ωB97M-V": 0.67, "spread": "0.26 eV (51%)"}, "vibrations": "calculated", "log10_prefactor_per_second_at_250_C": 11.0, "notes_on_the_results": {"doubts": ["By r²SCAN+rVV10 at 250 °C its product mostly falls back, so its rate rests on the assumed further step, and would be higher if that is quicker."]}}}}, "inhibitor_on_the_clean_surfaces": {"Ru(0001)": {"cell": "1.01 nm², 64 atoms before the gas, 3×3 k-points and 510 eV", "whole_molecule": {"held_by": "2 bonds between its N and the face's Ru and 5 bonds between its C and the face's Ru", "shortest_distances_Å": {"its N to the face's Ru": 2.07, "its C to the face's Ru": 2.12}, "its_most_stretched_bond": "N–C, by 7%", "bader_charge_of_the_bound_molecule_e": -0.5, "binding_energy_eV": {"r²SCAN+rVV10": -3.14, "rev-vdW-DF2": -2.76, "optB88-vdW": -2.58, "spread": "0.56 eV (18%)"}, "vibrations": "calculated", "desorption": {"log10_prefactor_per_second_at_250_C": 19.6, "log10_rate_constant_per_second": {"r²SCAN+rVV10": [-17.5, -10.4, -5.6], "rev-vdW-DF2": [-13.1, -6.8, -2.6], "optB88-vdW": [-11.0, -5.1, -1.1], "spread": [6.5, 5.3, 4.5]}}}, "fastest_reaction_by_r²SCAN+rVV10_at_250_C": {"equation": "IMe → C₅H₇N₂* + H*, by C–H scission", "doubts": ["Some of these results are doubtful; see the notes after them."], "sort": "scission of one of its C–H bonds", "lengths_at_its_top_Å": {"C–H, parting": 1.46}, "bader_charge_of_the_gas's_atoms_at_its_end_e": -0.5, "reaction_energy_eV": {"r²SCAN+rVV10": -3.33, "rev-vdW-DF2": -2.96, "optB88-vdW": -2.88, "spread": "0.45 eV (14%)"}, "vibrations": "calculated", "log10_prefactor_per_second_at_250_C": 14.3, "notes_on_the_results": {"doubts": ["By r²SCAN+rVV10 at 250 °C its H could return within a second, so its rate holds only if that H is carried off.", "Its reaction energy is that of a lower form of the product, to which no way was calculated."]}}}, "SiO₂": {"cell": "1.45 nm², 101 atoms before the gas, 1×1 k-points and 540 eV", "whole_molecule": "No adsorbed state in which it stays whole is given.", "fastest_reaction_by_r²SCAN+rVV10_at_250_C": {"equation": "O–H* + IMe → O* and (IMe·H)*", "doubts": ["Some of these results are doubtful; see the notes after them."], "sort": "protonation of its carbene by the face's O–H", "bader_charge_of_the_gas's_atoms_at_its_end_e": 0.66, "reaction_energy_eV": {"r²SCAN+rVV10": -2.14, "rev-vdW-DF2": -2.17, "optB88-vdW": -2.38, "HSE06-D3(BJ)": -2.19, "ωB97M-V": -2.01, "spread": "0.37 eV (17%)"}, "vibrations": "calculated", "notes_on_the_results": {"doubts": ["No barrier was found on the path to its product, so its rate is an upper limit."]}}, "notes_on_the_results": {"doubts": ["No bound state of the whole molecule was found, as the poses that DFT relaxed reacted."]}}}, "inhibitor_layers": {"Ru(0001)": {"form": "a layer of C₅H₇N₂ from IMe, held by C–Ru bonds (IMe → C₅H₇N₂* + ½ H₂)", "molecules_in_the_cell": 6, "molecules_per_nm2": 3.8, "height_Å": 5.3, "bonds_to_the_face": {"C–Ru": {"for_each_molecule": 2.2, "mean_Å": 2.13}}, "share_of_the_face_hidden_from_above": 0.98, "widest_opening_from_above_Å": 0.9, "widest_opening_with_one_missing_Å": 2.9, "energy_of_adding_the_first_eV": {"r²SCAN+rVV10": -2.67, "rev-vdW-DF2": -2.42, "optB88-vdW": -2.41, "spread": "0.26 eV (10%)"}, "loss_by_H₂": {"equation": "C₅H₇N₂* + H₂ → IMe + H*", "doubts": ["Some of these results are doubtful; see the notes after them."], "note": "In r²SCAN+rVV10 its top is crossed far faster than this, and the rate is set by the escape of what leaves.", "reaction_energy_with_the_by_product_adsorbed_eV": {"r²SCAN+rVV10": -0.37, "rev-vdW-DF2": -0.2, "optB88-vdW": -0.12, "spread": "0.25 eV (68%)"}, "reaction_energy_with_the_by_product_in_the_gas_eV": {"r²SCAN+rVV10": 1.47, "rev-vdW-DF2": 1.31, "optB88-vdW": 1.46, "spread": "0.16 eV (11%)"}, "the_same_with_the_product_settled_to_a_lower_form_which_the_rates_do_not_use_eV": {"r²SCAN+rVV10": 1.34, "rev-vdW-DF2": 1.17, "optB88-vdW": 1.31, "spread": "0.17 eV (13%)"}, "vibrations": "calculated", "notes_on_the_results": {"doubts": ["Its saddle is very loose, or another motion's.", "The layer is crowded, in that its weakest molecule gains 1.6 eV less than a lone one in r²SCAN+rVV10. Any one molecule's loss can relieve that, so a fast loss may only thin the layer."]}}}, "SiO₂": {"form": "a layer of C₅H₉N₂ from IMe, in place of some of the face's H (IMe + H* → C₅H₉N₂*)", "doubts": ["Some of these results are doubtful; see the notes after them."], "molecules_in_the_cell": 1, "molecules_per_nm2": 0.7, "height_Å": 2.6, "share_of_the_face_hidden_from_above": 0.25, "widest_opening_from_above_Å": 9.8, "face's_protons_left_in_the_cell": {"O–H": 5}, "energy_of_adding_the_first_eV": {"r²SCAN+rVV10": -2.24, "rev-vdW-DF2": -2.24, "optB88-vdW": -2.5, "HSE06-D3(BJ)": -2.26, "ωB97M-V": -2.17, "spread": "0.33 eV (15%)"}, "notes_on_the_results": {"doubts": ["The layer that we call full hides 25% of the face, not counting the face's own groups, and has an opening 9.8 Å wide. One more molecule can be added, and only our criterion on its energy stops the layer there."]}}}, "precursor_on_a_full_layer": {"Ru(0001)": {"cell": "1.57 nm², with 184 atoms in the slab and its layer, 2×2 k-points and a cutoff of 540 eV", "doubts": ["Some of these results are doubtful; see the notes after them."], "not_searched": ["No further reaction was searched, since in the learned potential the precursor reacts freely with the face itself."], "whole_molecule": {"held_by": "the charge that it has traded with the surface, with no bond or hydrogen bond, going by distances", "shortest_distances_Å": {"its O to an inhibitor's H": 2.08}, "height_of_its_Ru_above_the_undisturbed_layer's_highest_heavy_atom_Å": 1.7, "bader_charge_of_the_bound_molecule_e": -0.98, "binding_energy_eV": {"r²SCAN+rVV10": -2.19, "rev-vdW-DF2": -1.89, "optB88-vdW": -2.1, "spread": "0.30 eV (14%)"}, "vibrations": "estimated", "desorption": {"log10_prefactor_per_second_at_250_C": 15.4, "log10_rate_constant_per_second": {"r²SCAN+rVV10": [-9.4, -4.6, -1.4], "rev-vdW-DF2": [-5.8, -1.7, 1.0], "optB88-vdW": [-8.2, -3.7, -0.7], "spread": [3.6, 2.9, 2.4]}}}, "notes_on_the_results": {"doubts": ["The bound precursor is partly or wholly an ion, with no bond to the face or the layer. Such ions repel, so this binding holds only for about one to a cell, and doesn't show that they would fill the sites. No hybrid checked that transfer of charge, which semilocal functionals tend to overstate."]}}, "SiO₂": {"note": "These take the layer as given, though r²SCAN+rVV10 doesn't show it to stay at 350 °C.", "cell": "1.45 nm², with 116 atoms in the slab and its layer, 1×1 k-points and a cutoff of 540 eV", "whole_molecule": {"held_by": "hydrogen bonding of its O to the face's H", "shortest_distances_Å": {"its O to the face's H": 1.84}, "height_of_its_Ru_above_the_undisturbed_layer's_highest_heavy_atom_Å": 0.8, "bader_charge_of_the_bound_molecule_e": -0.09, "binding_energy_eV": {"r²SCAN+rVV10": -0.69, "rev-vdW-DF2": -0.52, "optB88-vdW": -0.66, "HSE06-D3(BJ)": -0.62, "spread": "0.17 eV (25%)"}, "vibrations": "estimated", "desorption": {"log10_prefactor_per_second_at_250_C": 15.4, "log10_rate_constant_per_second": {"r²SCAN+rVV10": [8.5, 9.9, 10.7], "rev-vdW-DF2": [10.5, 11.4, 12.1], "optB88-vdW": [8.8, 10.1, 10.9], "HSE06-D3(BJ)": [9.3, 10.5, 11.3], "spread": [2.0, 1.5, 1.4]}}}, "fastest_reaction_by_r²SCAN+rVV10_at_250_C": {"equation": "[C₅H₈N₂]H* + RuO₄ → [C₅H₈N₂]ORuO₂(OH)*, where the inhibitor's group is in square brackets", "sort": "an attack at a C–H bond of the inhibitor's, whose carbon is bonded to C and N", "lengths_at_its_top_Å": {"C–H, parting": 1.16, "H–O, forming": 1.54, "C–O, forming": 1.7}, "reaction_energy_eV": {"r²SCAN+rVV10": -1.96, "rev-vdW-DF2": -1.45, "optB88-vdW": -1.58, "HSE06-D3(BJ)": -2.57, "spread": "1.12 eV (57%)"}, "vibrations": "calculated and estimated", "log10_prefactor_per_second_at_250_C": 11.6}, "other_reactions": [{"equation": "O–H* + RuO₄ → O–RuO₃(OH)*", "r²SCAN+rVV10": {"reaction_energy_eV": 0.43}, "notes_on_the_results": {"doubts": ["At 250 °C its product mostly falls back."]}}]}}, "precursor_on_a_layer_with_one_molecule_missing": {"Ru(0001)": {"cell": "1.57 nm², with 170 atoms in the slab and its layer, 2×2 k-points and a cutoff of 540 eV", "not_searched": ["No further reaction was searched, since in the learned potential the precursor reacts freely with the face itself."], "whole_molecule": {"held_by": "bonding of its O to the face's Ru and bonding of its Ru to the face's Ru", "shortest_distances_Å": {"its O to the face's Ru": 1.91}, "height_of_its_Ru_above_the_undisturbed_layer's_highest_heavy_atom_Å": -1.7, "bader_charge_of_the_bound_molecule_e": -2.06, "binding_energy_eV": {"r²SCAN+rVV10": -4.93, "rev-vdW-DF2": -4.18, "optB88-vdW": -4.33, "spread": "0.75 eV (15%)"}, "vibrations": "estimated", "desorption": {"log10_prefactor_per_second_at_250_C": 17.7, "log10_rate_constant_per_second": {"r²SCAN+rVV10": [-40.8, -29.6, -22.0], "rev-vdW-DF2": [-31.9, -22.4, -16.0], "optB88-vdW": [-33.6, -23.8, -17.1], "spread": [8.9, 7.2, 6.0]}}}, "fastest_reaction_by_r²SCAN+rVV10_at_250_C": {"equation": "RuO₄ → its products* (Ru–O parted)", "doubts": ["Some of these results are doubtful; see the notes after them."], "sort": "the reaction of a pose as DFT relaxed it", "reaction_energy_eV": {"r²SCAN+rVV10": -5.83, "rev-vdW-DF2": -5.11, "optB88-vdW": -5.18, "spread": "0.72 eV (12%)"}, "vibrations": "estimated", "notes_on_the_results": {"doubts": ["No barrier was found on the path to its product, so its rate is an upper limit.", "That nothing hinders its way from the gas is the learned potential's finding alone."]}}, "other_reactions": [{"doubts": ["Some of these results are doubtful; see the notes after them."], "r²SCAN+rVV10": {"reaction_energy_eV": -5.74}, "notes_on_the_results": {"doubts": ["Its top is a constrained structure, and no saddle.", "Its top is a structure with its reacting bonds held near the proposed lengths, since DFT's own scan from there met no smooth crest (a tenth of such scans rose by over 0.2 eV and then fell).", "Other bonds changed too, or an inhibitor was pushed up, and the energies include that."]}}]}, "SiO₂": "The cell holds one molecule, so this is the clean surface."}, "comparison": {"about": "These are calculated steps on ideal slabs, and no forecast of whether or where a film grows, even where the methods agree. A rule that we built on such steps called 22 of 50 published cases of selective deposition rightly (44%), where always saying “no selectivity” gets 25. What follows comes from the same states as the rates above. The precursor's uptake is how often an empty site gains it for at least a second. Where the bound molecule stays that long, every collision is assumed to count, less any that a calculated saddle before that state turns back. Otherwise it's the collisions times the chance of its likeliest reaction that leaves its central atom there. It has a range where a product can fall back or carry that atom off, or where the whole molecule, if it ignored its neighbours, would fill most sites but leaves within a second, as the further step that uses that state up takes a second or no time. Where r²SCAN+rVV10 has a by-product leave within that second, its calculated exit is the further step, and gives no range. By our own criterion the inhibitor stays where a lone molecule takes the layer's form within 100 s at 100 Pa, and then can't return to the gas within a second. A form that loses an H to a metal, or an acidic one to a bare metallic nitride's N or a metal's adsorbed O (whose hop to the metal is assumed), stays instead unless it's over 0.2 eV uphill in free energy, with that H adsorbed or gone as H₂ at 0.1 Pa, and always where we lack the H's energy. The layer is then taken to be complete, unless heat removes one of its molecules, or takes one over the top of a scission on a metal (other than a β hydrogen's), within a second, which may only thin it, and the precursor then has no rate. Nor has it where a form that wouldn't last crosses such a top, or loses one of two fragments other than H, sooner than it returns to the gas. Otherwise, where no form stays the surface is taken to be clean, though a few molecules may still break there, and where only another form does, whose layer wasn't calculated, the precursor has no rate. A layer is full by our own cut-off on what a further molecule gains, and a missing molecule's site is as it was before the inhibitor came. Further bonds, cross-links and reactions of a molecule's leftover ligands are left out, and only a few sorts of loss were searched. A form that has given off a by-product is assumed not to return, though on a hydroxylated oxide it might, by taking a neighbouring OH's proton.", "the_inhibitor's_fate": {"Ru(0001)": {"note": "These leave out its decomposition, which has no calculated rate.", "r²SCAN+rVV10": ["stays unless it decomposes", "stays unless it decomposes", "stays unless it decomposes"], "rev-vdW-DF2": ["stays unless it decomposes", "stays unless it decomposes", "stays unless it decomposes"], "optB88-vdW": ["stays unless it decomposes", "stays unless it decomposes", "stays unless it decomposes"]}, "SiO₂": {"note": "These leave out its decomposition, which has no calculated rate.", "r²SCAN+rVV10": ["stays", "stays", "doesn't stay"], "rev-vdW-DF2": ["stays", "stays", "doesn't stay"], "optB88-vdW": ["stays", "stays", "stays"], "HSE06-D3(BJ)": ["stays", "stays", "doesn't stay"], "ωB97M-V": ["stays", "stays", "doesn't stay"]}}, "log10_of_the_precursor's_uptake_on_Ru(0001)_over_that_on_SiO₂": {"without the inhibitor": {"r²SCAN+rVV10": ["11.3 to 23.4", "10.0 to 22.0", "9.1 to 21.1"], "rev-vdW-DF2": ["12.2 to 24.7", "10.7 to 23.1", "9.6 to 21.9"], "optB88-vdW": ["10.1 to 22.2", "9.0 to 21.1", "8.2 to 20.3"], "spread": [2.5, 2.0, 1.6]}}, "at_250_C": {"the inhibitor": "By r²SCAN+rVV10, on Ru(0001) the inhibitor stays unless it decomposes, and on SiO₂ it stays. On Ru(0001) no rate is given for the layer's loss by heat. On SiO₂ one more molecule would still lower the free energy, by about 0.2 eV, so a real layer may be denser, and may block better. On SiO₂ the layer that we call full hides only 25% of the face, not counting any groups of the face's own. On SiO₂ no rate is given for the layer's loss by heat or H₂. The film's own surface is like Ru(0001), so in this model further doses of the inhibitor would fare on the film as they do there.", "without the inhibitor": "By r²SCAN+rVV10, on Ru(0001) the precursor binds by 4.8 eV and stays, and is assumed to be taken up at every collision, which is an upper limit, as any barrier on its way in is left out. On SiO₂ the precursor is taken up by reacting (O–H* + RuO₄ → O–RuO₃(OH)*), at under 10^-10 s⁻¹, or at about 10^-6 s⁻¹ if that product, which can fall back, is used up at once. Its calculated uptake is at least tenfold faster on Ru(0001) by all 3 methods."}}, "run_times": {"about": "Measured hours of all the calculations that this pair draws on, most of which other records share. A card is a GPU.", "programs": ["dft", "dft", "PET-MAD-S 1.6.0", "simple-dftd3 1.7"], "r²SCAN+rVV10": {"core_hours": 1187.85}, "rev-vdW-DF2": {"core_hours": 223.1}, "optB88-vdW": {"core_hours": 257.08}, "HSE06-D3(BJ)": {"core_hours": 25.62, "card_hours": 0.04}, "ωB97M-V": {"core_hours": 6.76, "card_hours": 0.09}, "searches, and other runs": {"core_hours": 308.01, "card_hours": 0.16}}}